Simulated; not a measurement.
{"formula": "AgBiF4", "space_group": "P4/mmm", "property": "elastic stiffness", "method": {"name": "r²SCAN, from the stresses under strains of about 1% with the atoms relaxed, at 0 K", "program": "dft", "known_error": "In our tests of r²SCAN on semiconductors and insulators without moments, the bulk modulus was typically 6% from the measured one (167 crystals), and the shear modulus 4%, mostly too high (57)."}, "notes": ["The constants are the independent ones, in Voigt's notation, with x along a and y in the plane of a and b.", "The first three moduli are a polycrystal's, as Hill's means of Reuss's and Voigt's bounds, and they give the sound speeds and the Debye temperature. The hydrostatic bulk modulus is a single crystal's, in the limit of zero pressure. The minimum conductivity is Cahill's estimate of what vibrations alone would carry in the same solid fully disordered, at high temperature, and isn't the crystal's.", "An elastically stable crystal can still have unstable vibrations.", "The values leave out spin–orbit coupling.", "The remaining notes are on the crystal's structure and ground state.", "r²SCAN puts Cu's and Ag's filled d levels too high, so such a compound's gap is typically 1 to 2 eV too narrow, and can close.", "With spin–orbit coupling a gap in r²SCAN is usually too narrow, so it needn't be nearer the real one than the gap without."], "values": {"bulk_modulus_GPa": 80.9, "shear_modulus_GPa": 26.4, "young_modulus_GPa": 71.3, "poisson_ratio": 0.35, "elastically_stable": true, "elastic_constants_GPa": {"C11": 142, "C12": 69.4, "C13": 53.7, "C33": 105, "C44": 17.5, "C66": 34.0}, "density_g_per_cm3": 7.16, "hydrostatic_bulk_modulus_GPa": 79.4, "bulk_modulus_bounds_GPa": [79.4, 82.4], "shear_modulus_bounds_GPa": [24.8, 27.9], "universal_anisotropy_index": 0.65, "bulk_over_shear_modulus": 3.07, "young_moduli_along_x_y_z_GPa": [98.7, 98.7, 77.4], "linear_compressibilities_along_x_y_z_per_TPa": [3.12, 3.12, 6.35], "longitudinal_sound_speed_km_per_s": 4.03, "transverse_sound_speed_km_per_s": 1.92, "mean_sound_speed_km_per_s": 2.16, "debye_temperature_K": 259, "minimum_lattice_thermal_conductivity_W_per_m_K": 0.71}, "structure": {"cell": {"a": 3.957, "c": 5.816}, "sites": [["Ag", "1a", 0, 0, 0], ["Bi", "1d", 0.5, 0.5, 0.5], ["F", "4i", 0, 0.5, 0.2734]], "relaxed_in": "r²SCAN", "starting_structure": "a calculated one, made by putting other elements into a structure from the Materials Project or the Crystallography Open Database and relaxing it with the learned potential PET-OMat"}, "ground_state": {"method": "r²SCAN", "program": "dft", "energy_above_hull_meV_per_atom": 19, "magnetic_order": "none"}, "run_times": {"this_property": ["r²SCAN relaxation in a fixed cell for the elastic constants, 4 runs (6 atoms, 192 k-points, 3 steps): 11 to 14 s each on 4 vCPUs (AMD EPYC), summing to 50 s."]}}